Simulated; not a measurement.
{"formula": "V2O5", "space_group": "Pmmn", "property": "infrared spectrum", "method": {"name": "r²SCAN+rVV10, from the harmonic vibrations at Γ and the Born charges, with the response to a field in r²SCAN", "program": "dft", "known_error": "In our tests of r²SCAN on 200 measured infrared and Raman lines of 41 crystals, half of the frequencies were within 1.6% and nine in ten within 7%, soft ones worst, but no intensity was compared with a measurement."}, "notes": ["By symmetry, the optical modes are 7Ag + 3B1g + 4B2g + 7B3g, seen in Raman spectra alone; 6B1u + 6B2u + 3B3u, seen in infrared spectra alone; and 3Au, seen in neither.", "The lines are at their harmonic, transverse frequencies. Stability away from Γ wasn't calculated. Only some are described one by one, mostly the strongest. Intensities are areas, averaged over directions and for a mole of the formula as it's written. A relative one has the largest as 100, and is null where symmetry forbids the line. Brackets give the direction of the field that is absorbed. Only the main shares of the kinetic energy are given. A line with no motion named may still stretch bonds.", "The remaining notes are on the crystal's structure and ground state.", "A real form can lie above another if it is made at high pressure or temperature. DFT can also misrank two forms, as r²SCAN puts rutile above anatase, and hcp Co above bcc.", "In our tests on thirteen oxides of pentavalent V, the gap in r²SCAN was from 13% narrower than the measured one to 30% wider, and more often wider."], "caution": "The crystal's structure or ground state is in some doubt; see the notes after the results.", "values": {"infrared_active_lines": 15, "strongest_line_cm-1": 499, "its_intensity_km_per_mol": 4129, "total_intensity_km_per_mol": 12109, "highest_polar_longitudinal_frequency_cm-1": 1104, "lines": [{"frequency_cm-1": 64, "symmetry": "Au", "relative_intensity": null, "raman_active": false, "kinetic_energy": "V 62%, O 38%"}, {"frequency_cm-1": 214, "symmetry": "B3u (∥ a)", "relative_intensity": 6, "raman_active": false, "kinetic_energy": "O 98%"}, {"frequency_cm-1": 295, "symmetry": "B3u (∥ a)", "relative_intensity": 15, "raman_active": false, "kinetic_energy": "O 72%, V 28%"}, {"frequency_cm-1": 337, "symmetry": "B2u (∥ b)", "relative_intensity": 60, "raman_active": false, "kinetic_energy": "O 64%, V 36%"}, {"frequency_cm-1": 432, "symmetry": "B2u (∥ b)", "relative_intensity": 28, "raman_active": false, "kinetic_energy": "O 83%, V 17%"}, {"frequency_cm-1": 481, "symmetry": "B1u (∥ c)", "relative_intensity": 4, "raman_active": false, "kinetic_energy": "O 69%, V 31%"}, {"frequency_cm-1": 499, "symmetry": "B3u (∥ a)", "relative_intensity": 100, "raman_active": false, "kinetic_energy": "O 86%", "motion": "stretches V–O"}, {"frequency_cm-1": 796, "symmetry": "B2u (∥ b)", "relative_intensity": 49, "raman_active": false, "kinetic_energy": "O 95%", "motion": "stretches V–O"}, {"frequency_cm-1": 1019, "symmetry": "B1u (∥ c)", "relative_intensity": 28, "raman_active": false, "kinetic_energy": "O 77%, V 23%", "motion": "stretches V–O"}, {"frequency_cm-1": 1036, "symmetry": "Ag", "relative_intensity": null, "raman_active": true, "kinetic_energy": "O 76%, V 24%", "motion": "stretches V–O"}], "all_absorbing_lines_cm-1": [84, 162, 214, 283, 295, 308, 337, 366, 432, 481, 499, 636, 796, 1016, 1019], "their_relative_intensities": [1, 0, 6, 0, 15, 0, 60, 0, 28, 4, 100, 0, 49, 0, 28]}, "structure": {"origin_choice": 2, "cell": {"a": 3.535, "b": 11.563, "c": 4.222}, "sites": [["V", "4e", 0.25, 0.1018, 0.1119], ["O", "2a", 0.25, 0.25, 0.0065], ["O", "4e", 0.25, 0.1032, 0.4853], ["O", "4e", 0.25, 0.5687, 0.9962]], "relaxed_in": "r²SCAN+rVV10", "starting_structure": "a measured one from the Crystallography Open Database"}, "measured": ["The measured highest Raman-active phonon that isn't an LO mode is 994 cm⁻¹, by Raman spectroscopy, on a powder (Ruan et al., Nature Communications, 2022).", "A measured frequency includes anharmonicity, which a harmonic one leaves out, and a mode that the measurement doesn't see can lie higher."], "ground_state": {"method": "r²SCAN+rVV10", "program": "dft", "energy_above_hull_meV_per_atom": 13, "magnetic_order": "none"}, "notes_on_the_results": {"notes": ["The Born charges, as means over directions and each element's atoms, are 5.59 for V and −2.23 for O.", "The remaining notes are on the crystal's structure and ground state.", "The crystal's relaxation began in space group Pmn2_1 with 14 atoms in the primitive cell, and ended within 0.03 Å of the higher symmetry of space group Pmmn.", "The crystal lies 13 meV per atom above another structure of this formula, one from our own calculations in space group P4/n."]}, "run_times": {"this_property": ["r²SCAN+rVV10 finite-difference Γ-point phonons with their ground state (14 atoms, 100 k-points): 3.9 min on 16 vCPUs (AMD EPYC).", "r²SCAN DFPT permittivity and Born charges with their ground state (14 atoms, 100 k-points, 400-point k-mesh for the field's response in a reduced basis): 2.4 min on 16 vCPUs (Intel Xeon).", "Together these used 1.7 vCPU-hours."]}}